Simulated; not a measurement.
{"formula": "Ti4GeSi", "space_group": "P4/mcc", "property": "electric field gradients and quadrupole couplings", "method": {"name": "r²SCAN", "program": "dft", "known_error": "In our tests on 74 crystals, 83 quadrupole couplings of various elements lay typically 10% from the measured ones, and within 25% four times in five, though small ones can be far off."}, "notes": ["The gradients are for atoms at rest. Vzz is the tensor's principal value of largest size. A coupling is the size of eQVzz/h, for the isotope's tabulated quadrupole moment Q (Stone, IAEA, INDC(NDS)-0833, 2021)."], "caution": "Some of these results are doubtful; see the notes after them.", "structure": {"cell": {"a": 6.158, "c": 4.994}, "sites": [["Ti", "8m", 0.156, 0.3503, 0], ["Ge", "2a", 0, 0, 0.25], ["Si", "2c", 0.5, 0.5, 0.25]], "relaxed_in": "r²SCAN", "starting_structure": "a calculated one from the Alexandria database"}, "values": {"sites": {"Ti": {"Vzz_1e21_V_per_m2": 1.25, "asymmetry": 0.83, "Vzz_axis": "at right angles to c (towards a neighbouring Ti)", "isotope": "49Ti", "quadrupole_coupling_size_MHz": 7.49, "highest_NQR_line_MHz": 1.48}, "Ge": {"Vzz_1e21_V_per_m2": 11.8, "asymmetry": 0.0, "isotope": "73Ge", "quadrupole_coupling_size_MHz": 55.9, "highest_NQR_line_MHz": 9.31}, "Si": {"Vzz_1e21_V_per_m2": 4.03, "asymmetry": 0.0}}}, "ground_state": {"method": "r²SCAN", "program": "dft", "energy_above_hull_meV_per_atom": 44, "magnetic_order": "none"}, "notes_on_the_results": {"notes": ["At Ge and Si, a coarser mesh of k-points may change the gradient by up to a quarter, or by 0.04 × 10²¹ V/m² where it is small.", "Where the asymmetry is near 1, Vzz's sign and axis say little."]}, "run_times": {"this_property": ["r²SCAN single point with electric field gradients (12 atoms, 1,008 k-points): 10 s on 16 vCPUs (AMD EPYC).", "r²SCAN single point with electric field gradients (12 atoms, 448 k-points): 16 s on 4 vCPUs (AMD EPYC).", "Together these used 3.7 vCPU-minutes."]}}